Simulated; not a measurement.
{"material": "anatase TiO₂ with 1 Pb for Ti and 2 Ta for Ti in 16 formula units, in the lowest arrangement found, stress-free", "wanted": "its permittivity, soft modes and gap, as a capacitor's dielectric", "series": ["anatase TiO₂ with 1 M for Ti and 2 Ta for Ti in 16 formula units, in the lowest arrangement found, stress-free: M changes", "anatase TiO₂ with 1 Pb for Ti in 16 formula units, made neutral, in the lowest arrangement found, stress-free: what makes it neutral changes", "anatase TiO₂ with n times 1 Pb for Ti and 2 Ta for Ti, in the lowest arrangement found, stress-free: the share changes", "anatase TiO₂ with 1 Pb for Ti and 2 M for Ti in 16 formula units, in the lowest arrangement found, stress-free: M changes"], "method": "Plane-wave PAW DFT in VASP 6.6.1 (a patched build, r10), at 0 K and without spin, in a neutral periodic cell, Ti₁₃PbTa₂O₃₂. It has a cutoff of 600 eV, mostly the GW potentials, a correction for Pulay stress, and 4 k-points, moved a quarter of a step off Γ. The learned potential PET-MAD relaxed all 23 distinct arrangements of the added and missing atoms. It then searched for distortions from 197 shaken starts, and PBEsol relaxed its lowest 6 minima and went on from the lowest. The arrangements had two searches, of which the second and longer favoured symmetric ones, and replaced the first only if PBEsol put it 3 meV per formula unit lower. Each functional relaxed the atoms and the lattice itself, and went on downhill wherever a vibration at Γ was unstable, alone or with a strain, whose stiffness was taken from the learned potential. So only distortions with this cell's period were tried. Force constants are by central differences: along all 141 directions in PBEsol, and along the soft and polar ones (27 in r²SCAN+rVV10 and 27 in the LDA) in the others, with PBEsol's between the rest. Optical permittivities and Born charges are by perturbation theory, which VASP doesn't have for meta-GGAs. So each permittivity that is labelled r²SCAN+rVV10 has that functional's structure and forces, but PBEsol's optical part and Born charges on that structure. For fields of 1 MV/cm, the atoms are relaxed at fixed strain under the field's forces on their zero-field Born charges, with the symmetry that the field leaves. Gaps are on a finer mesh through Γ. A hybrid's is for the r²SCAN+rVV10 structure, as PBEsol's gap there plus the hybrid's change from it on a coarse mesh. The dielectric-dependent hybrid is PBE0 with its share of exact exchange set to 1 over PBEsol's mean optical permittivity there.", "definitions": "Permittivities are relative and at fixed strain, for one domain with classical ions at 0 K, and have no part from moving walls, hopping defects or carriers. a, b and c are the conventional axes of the ideal anatase structure, as this cell deforms them. Where it shears them, values along a, b and c are along the three perpendicular directions that lie nearest to them. A mean is a third of the trace. A numerical range is for every force constant being 0.1 eV/Å² stiffer or softer, and a permittivity is given as over a value where a direction that carries a dipole is too flat to resolve. The permittivity between two fields is the change in electric displacement over the change in field, each applied to the relaxed cell. An axis's soft mode is the lowest transverse vibration that gives at least a tenth of the ions' permittivity along it, or else the one that gives most. Where several give about a tenth, a slight change in the forces can change which that is. A negative frequency is an imaginary one. A polar distortion is one that allows a polarisation which the ions on their ideal sites wouldn't, and may be only a dopant's off-centring. Shifts are from the nearest ideal sites, less the anions' mean shift. Their polarisation has no part from the electrons, and includes that of the atoms that move around a dopant or vacancy, which isn't ferroelectricity. Space groups hold within 0.012 Å, and coordinations are Hoppe's effective ones. A cell's framework is the bonds of the cations on Ti's sites, up to 1.3 times each one's mean length. The cell counts as its phase while it keeps most of the ideal framework's bonds, gains few others, and keeps roughly its shape, so it may be tilted, distorted, or rebuilt around a dopant.", "known_errors": ["Against measurements, where the first method is judged by marks that were set beforehand. In these checks alone, a cell with any polar distortion counts as having a 1/ε of 0, since none of the measured crystals is ferroelectric.", "1/ε of rutile, anatase, SnO₂ and GeO₂ at room temperature, in r²SCAN+rVV10, PBEsol and the LDA: 7 values are off by a mean 27%, 31% and 21%, or with signs −23%, −31% and −19% (mark 20%). That misses.", "1/ε of rutile, titanates and BaZrO₃ under 50 K, in r²SCAN+rVV10, PBEsol and the LDA: 6 values are off by a mean 32%, 49% and 31%, or with signs −27%, −49% and −2.7% (mark 20%). That misses.", "1/ε between undoped oxides or their axes, in r²SCAN+rVV10, PBEsol and the LDA: 20 changes are off by 23%, 24% and 26% of their mean size (mark 50%); the sign is right in 20, 20 and 20 of 20 (mark 80%). That passes. Scored again afterwards, with each polar cell's own permittivity: 20 changes are off by 24%, 26% and 26% of their mean size; the sign is right in 20, 19 and 20 of 20.", "1/ε with doping or alloying, in rutile, perovskites and MgO, where Al in rutile has only a sign, in r²SCAN+rVV10, PBEsol and the LDA: 7 changes are off by 132%, 122% and 136% of their mean size (mark 50%); the sign is right in 8, 5 and 7 of 10 (mark 80%). That misses. Scored again afterwards, with each polar cell's own permittivity: 7 changes are off by 62%, 72% and 63% of their mean size; the sign is right in 8, 6 and 7 of 10.", "SrTiO₃'s permittivity between ±1 MV/cm at room temperature, from a fit that is probably extrapolated, and which of two directions in rutile a field lowers more, in r²SCAN+rVV10, PBEsol and the LDA: 1 value is off by 39%, 54% and 17%, or with signs 39%, 54% and 17% (mark 30%); the sign is right in 1, 1 and 1 of 1 (mark 100%). That misses.", "Undoped oxides' soft modes at room temperature, in r²SCAN+rVV10, PBEsol and the LDA: 11 values are off by a mean 17%, 27% and 15%, or with signs −14%, −27% and −9% (mark 15%). That misses.", "Undoped oxides' lattice constants at room temperature, in r²SCAN+rVV10, PBEsol and the LDA: 12 values are off by a mean 0.2%, 0.3% and 1.2%, or with signs −0.2%, −0.3% and −1.2% (mark 0.5%). That passes.", "Undoped oxides' optical permittivity, which for the first method is PBEsol's on its structure, in r²SCAN+rVV10, PBEsol and the LDA: 7 values are off by a mean 15%, 16% and 15%, or with signs 15%, 16% and 15% (mark 10%). That misses.", "Undoped oxides' gaps, mostly optical ones, in HSE06, the dielectric-dependent hybrid, r²SCAN+rVV10, PBEsol and the LDA: 18 values are off by a mean 8%, 6%, 29%, 42% and 40%, or with signs −2.6%, 3.0%, −29%, −42% and −40% (mark 10%); 11 changes are off by 38%, 20%, 38%, 48% and 43% of their mean size (mark 50%); the sign is right in 10, 11, 10, 9 and 10 of 11 (mark 80%). That passes.", "A ferroelectric cell's permittivity is that of one frozen domain. So a dopant or strain that makes it more polar can lower it here, and yet raise it at room temperature, by bringing the Curie point nearer. No such permittivity has a check against measurements.", "A finer k-mesh moved a soft mode's force constant by up to 0.1 eV/Å² in rutile, anatase and SrTiO₃, which is about 3% of a permittivity of 100, and 30% of one of 1,000. Equivalent axes can differ by as much. Four cases were repeated whole on finer meshes, which moved their gaps by under 1%.", "In the first 63 repeats in Quantum ESPRESSO, with other potentials, PBEsol's 1/ε differed by a median 3%. Soft crystals differed more: KTaO₃'s permittivity was about 330 here and 2,500 there, and BaO's 109 and 75.", "A doped cell is one arrangement, and not an average over them. So the arrangement, and the cell's shape, can decide the sign of a change, and of a trend with the share.", "The learned potential slightly favours polar forms. Of the first 135 cells that were searched again from another seed, two ended lower, by 1 and 4 meV per formula unit. "], "doubts": ["Some of these results are doubtful; see the notes after them."], "static_permittivity_along_a_b_c": {"r²SCAN+rVV10": [46.6, 39.4, 22.7], "PBEsol": [51.4, 42.0, 23.8], "LDA": [44.9, 38.2, 22.4]}, "mean_static_permittivity": {"r²SCAN+rVV10": 36.2, "PBEsol": 39.1, "LDA": 35.2}, "optical_permittivity_along_a_b_c": {"PBEsol on the r²SCAN+rVV10 structure": [6.37, 6.29, 5.76], "PBEsol": [6.38, 6.29, 5.77], "LDA": [6.51, 6.4, 5.83]}, "along a (the most polarisable axis in PBEsol)": {"static_permittivity's_numerical_range": {"r²SCAN+rVV10": [45.7, 47.8], "PBEsol": [50.2, 52.8], "LDA": [44.2, 45.7]}, "permittivity_between_fields_of_±1_MV_per_cm": {"r²SCAN+rVV10": 46.4, "PBEsol": 50.7, "LDA": 45.3}, "polarisation_gained_in_each_field_uC_per_cm2": {"r²SCAN+rVV10": [3.98, 4.06], "PBEsol": [4.38, 4.42], "LDA": [4.02, 3.83]}, "energy_stored_in_each_field_J_per_cm3": {"r²SCAN+rVV10": [1.97, 2.02], "PBEsol": [2.16, 2.19], "LDA": [2.03, 1.9]}}, "soft_mode_along_a_b_c_per_cm": {"r²SCAN+rVV10": [246, 242, 263], "PBEsol": [140, 195, 256], "LDA": [239, 239, 264]}, "its_share_of_the_ions'_permittivity": {"r²SCAN+rVV10": [0.32, 0.12, 0.13], "PBEsol": [0.11, 0.12, 0.14], "LDA": [0.34, 0.1, 0.13]}, "the_cell's_lowest_and_highest_optical_vibration_per_cm": {"PBEsol": [47, 928]}, "gap_eV": {"r²SCAN+rVV10": 1.38, "PBEsol": 1.1, "LDA": 0.94, "HSE06": 2.22, "dielectric-dependent hybrid": 2.31}, "dielectric-dependent_hybrid's_share_of_exact_exchange": 0.163, "space_group": {"r²SCAN+rVV10": "P1, with a polar distortion", "PBEsol": "P1, with a polar distortion", "LDA": "P1, with a polar distortion"}, "a_b_c_A": {"r²SCAN+rVV10": [3.8, 3.791, 10.131], "PBEsol": [3.798, 3.788, 10.153], "LDA": [3.766, 3.757, 10.075]}, "angles_deg": {"r²SCAN+rVV10": [89.8, 89.7, 90.0], "PBEsol": [89.7, 89.9, 90.0], "LDA": [89.7, 89.7, 90.0]}, "volume_per_formula_unit_A3": {"r²SCAN+rVV10": 36.49, "PBEsol": 36.51, "LDA": 35.64}, "mean_polar_shift_of_Ti_along_a_b_c_A": {"r²SCAN+rVV10": [0.004, -0.018, 0.002], "PBEsol": [0.002, -0.018, 0.002], "LDA": [0.003, -0.016, 0.002]}, "polarisation_of_the_ions'_shifts_by_formal_charges_uC_per_cm2": {"r²SCAN+rVV10": 3.7, "PBEsol": 3.7, "LDA": 3.5}, "what_explains_them_in_r²SCAN+rVV10": {"by_element": {"Ti": {"mean_bond_A": 1.933, "shortest_bond_A": 1.698, "coordination": 5.5, "largest_shift_A": 0.32, "mean_PBEsol_born_charge_along_a_b_c_e": [6.2, 6.14, 5.27]}, "Ta": {"mean_bond_A": 1.974, "shortest_bond_A": 1.889, "coordination": 5.9, "largest_shift_A": 0.21, "mean_PBEsol_born_charge_along_a_b_c_e": [7.63, 7.13, 6.76]}, "Pb": {"mean_bond_A": 2.417, "shortest_bond_A": 2.389, "coordination": 6.0, "largest_shift_A": 0.16, "mean_PBEsol_born_charge_along_a_b_c_e": [3.23, 3.51, 3.76]}, "O": {"largest_shift_A": 0.79, "mean_PBEsol_born_charge_along_a_b_c_e": [-3.1, -3.05, -2.68]}}, "framework's_bonds": {"ideal": 96, "lost": 2, "new": 0}, "valence_edge": {"over_the_mean_potential_at_the_oxygen_cores_eV": 123.59, "elements'_shares": {"O": 0.64, "Pb": 0.26, "Ti": 0.08}}, "conduction_edge": {"over_the_mean_potential_at_the_oxygen_cores_eV": 124.98, "elements'_shares": {"Ti": 0.94}}}, "changes": {"from": "anatase TiO₂, stress-free", "1000 over the mean static permittivity": {"r²SCAN+rVV10": 6.6, "PBEsol": 6.3, "LDA": 6.0, "methods_agree_on_the_sign": "yes"}, "the permittivity between fields of ±1 MV/cm along the most polarisable axis": {"r²SCAN+rVV10": -10.9, "PBEsol": -11.9, "LDA": -7.8, "methods_agree_on_the_sign": "yes"}, "the gap, in eV": {"r²SCAN+rVV10": -1.17, "PBEsol": -1.04, "LDA": -1.17, "HSE06": -1.47, "dielectric-dependent hybrid": -1.19, "methods_agree_on_the_sign": "yes"}}, "r²SCAN+rVV10_structure": {"cell_A": [[7.601, -0.001, 0.021], [-0.001, 7.582, 0.015], [0.024, 0.02, 10.131]], "fractional_positions": {"Ti": "0.9933 0.0006 0.0194; 0.2571 0.2545 0.5000; 0.0087 0.2516 0.2638; 0.2269 0.0033 0.7296; 0.2579 0.7578 0.5002; 0.0090 0.7482 0.2645; 0.2491 0.5031 0.7354; 0.7529 0.2590 0.4922; 0.5041 0.2334 0.2674; 0.4978 0.4933 0.9832; 0.7527 0.7536 0.4920; 0.5040 0.7177 0.2696; 0.7499 0.5033 0.7378", "Ta": "0.9980 0.5002 0.9994; 0.7387 0.0034 0.7321", "Pb": "0.4837 0.9925 0.0066", "O": "0.0076 0.9994 0.2114; 0.2477 0.2567 0.6960; 0.0041 0.2577 0.4562; 0.1897 0.0029 0.9240; 0.2532 0.0037 0.5329; 0.9918 0.2541 0.0565; 0.2501 0.2487 0.3034; 0.9970 0.0009 0.7185; 0.0085 0.5001 0.2058; 0.2509 0.7493 0.6965; 0.0043 0.7517 0.4561; 0.2439 0.4964 0.9444; 0.2510 0.5036 0.5434; 0.9920 0.7463 0.0548; 0.2507 0.7487 0.3031; 0.9991 0.5051 0.7932; 0.5067 0.0003 0.2416; 0.7494 0.2587 0.6956; 0.5035 0.2474 0.4673; 0.7887 0.0023 0.9233; 0.7492 0.0037 0.5320; 0.5005 0.2944 0.0806; 0.7594 0.2505 0.3035; 0.4933 0.0045 0.7626; 0.5060 0.4949 0.2862; 0.7459 0.7476 0.6965; 0.5035 0.7549 0.4684; 0.7523 0.4961 0.9420; 0.7565 0.5041 0.5425; 0.5013 0.6919 0.0766; 0.7590 0.7475 0.3035; 0.4994 0.5004 0.7883"}}, "notes_on_the_results": {"doubts": ["In r²SCAN+rVV10, PBEsol and the LDA the cell is polar, so its permittivity may be a frozen ferroelectric's, and far from that at room temperature.", "In the LDA the gap is under 1 eV, where a functional's error in it weighs heavily on the permittivity."]}, "run_times": ["a search with the learned potential PET-MAD (48 atoms): 503 s on 16 vCPUs (AMD EPYC).", "a search with the learned potential PET-MAD (48 atoms): 364 s on 32 vCPUs (Intel Xeon).", "PBEsol relaxation in VASP, 7 runs (48 atoms): 385 to 1,225 s each on 32 vCPUs (AMD EPYC, Intel Xeon).", "PBEsol forces on displaced atoms in VASP, 11 runs (48 atoms): 2,454 to 3,429 s each on 32 vCPUs (AMD EPYC).", "r²SCAN+rVV10 relaxation in VASP, 2 runs (48 atoms): 1,193 to 1,563 s each on 32 vCPUs (AMD EPYC).", "PBEsol permittivity and Born charges by perturbation theory in VASP, 2 runs (48 atoms): 3,287 to 5,842 s each on 32 vCPUs (AMD EPYC, Intel Xeon).", "r²SCAN+rVV10 forces on displaced atoms in VASP, 8 runs (48 atoms): 819 to 3,437 s each on 32 vCPUs (AMD EPYC, Intel Xeon).", "r²SCAN+rVV10 relaxation under constant forces in VASP, 2 runs (48 atoms): 1,247 to 1,469 s each on 32 vCPUs (AMD EPYC, Intel Xeon).", "r²SCAN+rVV10 levels on a fine mesh in VASP (48 atoms): 1,788 s on 32 vCPUs (AMD EPYC).", "PBEsol relaxation under constant forces in VASP, 2 runs (48 atoms): 410 to 504 s each on 32 vCPUs (AMD EPYC).", "PBEsol levels on a fine mesh in VASP, 2 runs (48 atoms): 789 to 1,866 s each on 32 vCPUs (AMD EPYC, Intel Xeon).", "LDA relaxation in VASP (48 atoms): 676 s on 32 vCPUs (AMD EPYC).", "LDA forces on displaced atoms in VASP, 5 runs (48 atoms): 404 to 2,894 s each on 32 vCPUs (AMD EPYC, Intel Xeon).", "LDA permittivity and Born charges by perturbation theory in VASP (48 atoms): 1,765 s on 32 vCPUs (AMD EPYC).", "LDA relaxation under constant forces in VASP, 2 runs (48 atoms): 341 to 424 s each on 32 vCPUs (Intel Xeon).", "LDA levels on a fine mesh in VASP (48 atoms): 1,399 s on 32 vCPUs (AMD EPYC).", "HSE06 single point in VASP (48 atoms): 5,122 s on 32 vCPUs (AMD EPYC).", "dielectric-dependent hybrid single point in VASP (48 atoms): 2,355 s on 32 vCPUs (Intel Xeon)."]}